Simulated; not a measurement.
{"formula": "C11H11N3S2", "space_group": "P-1", "property": "electric field gradients and quadrupole couplings", "method": {"name": "r²SCAN+rVV10", "program": "dft", "known_error": "In our tests on 74 crystals, 83 quadrupole couplings of various elements lay typically 10% from the measured ones, and within 25% four times in five, though small ones can be far off."}, "notes": ["The gradients are for atoms at rest. Vzz is the tensor's principal value of largest size. A coupling is the size of eQVzz/h, for the isotope's tabulated quadrupole moment Q (Stone, IAEA, INDC(NDS)-0833, 2021). A site's number counts its element's sites in the structure's order.", "Our tests had no ²H, and no ¹⁴N in a molecule. Where water or a CH₃, NH₃ or NH₄ group turns, a measured coupling is an average, and can be far smaller.", "The remaining notes are on the crystal's structure and ground state.", "In a crystal of molecules, the gap in r²SCAN+rVV10 was typically 35 to 45% narrower than by G₀W₀ in our tests."], "caution": "Some of these results are doubtful; see the notes after them.", "structure": {"cell": {"a": 6.522, "b": 8.012, "c": 11.233, "alpha": 84.7, "beta": 77.43, "gamma": 71.12}, "sites": [["C", "2i", 0.0131, 0.2182, 0.4921], ["C", "2i", 0.0672, 0.3271, 0.395], ["C", "2i", 0.1475, 0.1592, 0.5778], ["C", "2i", 0.2358, 0.8348, 0.9355], ["C", "2i", 0.2552, 0.3787, 0.3831], ["C", "2i", 0.3368, 0.2087, 0.5663], ["C", "2i", 0.3181, 0.4937, 0.277], ["C", "2i", 0.3205, 0.7387, 0.8133], ["C", "2i", 0.3891, 0.3185, 0.4694], ["C", "2i", 0.4011, 0.3554, 0.0765], ["C", "2i", 0.4749, 0.8165, 0.093], ["H", "2i", 0.0386, 0.624, 0.6712], ["H", "2i", 0.1021, 0.0761, 0.6541], ["H", "2i", 0.1341, 0.8213, 0.4981], ["H", "2i", 0.099, 0.797, 0.9926], ["H", "2i", 0.1886, 0.9778, 0.9238], ["H", "2i", 0.1726, 0.5791, 0.244], ["H", "2i", 0.2072, 0.672, 0.7978], ["H", "2i", 0.3449, 0.8298, 0.7368], ["H", "2i", 0.4009, 0.5788, 0.3043], ["H", "2i", 0.4442, 0.1603, 0.6319], ["H", "2i", 0.4648, 0.6405, 0.5394], ["N", "2i", 0.2169, 0.4211, 0.0368], ["N", "2i", 0.429, 0.7712, 0.9914], ["N", "2i", 0.4669, 0.3913, 0.1741], ["S", "2i", 0.2542, 0.318, 0.9053], ["S", "2i", 0.3093, 0.9677, 0.1923]], "relaxed_in": "r²SCAN+rVV10", "starting_structure": "a measured one from the Crystallography Open Database"}, "values": {"sites": {"C1": {"Vzz_1e21_V_per_m2": 2.99, "asymmetry": 0.14}, "C2": {"Vzz_1e21_V_per_m2": 2.76, "asymmetry": 0.24}, "C3": {"Vzz_1e21_V_per_m2": 2.99, "asymmetry": 0.13}, "C4": {"Vzz_1e21_V_per_m2": 3.64, "asymmetry": 0.36}, "C5": {"Vzz_1e21_V_per_m2": 2.52, "asymmetry": 0.49}, "C6": {"Vzz_1e21_V_per_m2": 3.22, "asymmetry": 0.02}, "C7": {"Vzz_1e21_V_per_m2": 3.22, "asymmetry": 0.32}, "C8": {"Vzz_1e21_V_per_m2": 3.17, "asymmetry": 0.43}, "C9": {"Vzz_1e21_V_per_m2": 2.68, "asymmetry": 0.31}, "C10": {"Vzz_1e21_V_per_m2": -1.62, "asymmetry": 0.43}, "C11": {"Vzz_1e21_V_per_m2": -1.87, "asymmetry": 0.89}, "H1": {"Vzz_1e21_V_per_m2": 2.91, "asymmetry": 0.07, "isotope": "2H", "quadrupole_coupling_size_MHz": 0.201, "highest_NQR_line_MHz": 0.154}, "H2": {"Vzz_1e21_V_per_m2": 2.86, "asymmetry": 0.06, "isotope": "2H", "quadrupole_coupling_size_MHz": 0.198, "highest_NQR_line_MHz": 0.151}, "H3": {"Vzz_1e21_V_per_m2": 2.87, "asymmetry": 0.06, "isotope": "2H", "quadrupole_coupling_size_MHz": 0.198, "highest_NQR_line_MHz": 0.152}, "H4": {"Vzz_1e21_V_per_m2": 2.68, "asymmetry": 0.05, "isotope": "2H", "quadrupole_coupling_size_MHz": 0.185, "highest_NQR_line_MHz": 0.141}, "H5": {"Vzz_1e21_V_per_m2": 2.72, "asymmetry": 0.04, "isotope": "2H", "quadrupole_coupling_size_MHz": 0.188, "highest_NQR_line_MHz": 0.143}, "H6": {"Vzz_1e21_V_per_m2": 2.7, "asymmetry": 0.06, "isotope": "2H", "quadrupole_coupling_size_MHz": 0.186, "highest_NQR_line_MHz": 0.142}, "H7": {"Vzz_1e21_V_per_m2": 2.72, "asymmetry": 0.04, "isotope": "2H", "quadrupole_coupling_size_MHz": 0.188, "highest_NQR_line_MHz": 0.143}, "H8": {"Vzz_1e21_V_per_m2": 2.64, "asymmetry": 0.05, "isotope": "2H", "quadrupole_coupling_size_MHz": 0.182, "highest_NQR_line_MHz": 0.139}, "H9": {"Vzz_1e21_V_per_m2": 2.66, "asymmetry": 0.05, "isotope": "2H", "quadrupole_coupling_size_MHz": 0.184, "highest_NQR_line_MHz": 0.14}, "H10": {"Vzz_1e21_V_per_m2": 2.73, "asymmetry": 0.06, "isotope": "2H", "quadrupole_coupling_size_MHz": 0.189, "highest_NQR_line_MHz": 0.145}, "H11": {"Vzz_1e21_V_per_m2": 2.85, "asymmetry": 0.07, "isotope": "2H", "quadrupole_coupling_size_MHz": 0.197, "highest_NQR_line_MHz": 0.151}, "N1": {"Vzz_1e21_V_per_m2": 7.67, "asymmetry": 0.25, "Vzz_axis": "at 51° to its shortest bond (to C)", "isotope": "14N", "quadrupole_coupling_size_MHz": 3.79, "highest_NQR_line_MHz": 3.08}, "N2": {"Vzz_1e21_V_per_m2": -6.7, "asymmetry": 0.1, "Vzz_axis": "at 89° to its shortest bond (to C)", "isotope": "14N", "quadrupole_coupling_size_MHz": 3.31, "highest_NQR_line_MHz": 2.57}, "N3": {"Vzz_1e21_V_per_m2": -10.6, "asymmetry": 0.06, "Vzz_axis": "at 83° to its shortest bond (to C)", "isotope": "14N", "quadrupole_coupling_size_MHz": 5.25, "highest_NQR_line_MHz": 4.02}, "S1": {"Vzz_1e21_V_per_m2": 24.2, "asymmetry": 0.8, "isotope": "33S", "quadrupole_coupling_size_MHz": 40.6, "highest_NQR_line_MHz": 22.3}, "S2": {"Vzz_1e21_V_per_m2": 20.1, "asymmetry": 0.76, "isotope": "33S", "quadrupole_coupling_size_MHz": 33.7, "highest_NQR_line_MHz": 18.4}}}, "ground_state": {"method": "r²SCAN+rVV10", "program": "dft", "energy_above_hull_meV_per_atom": 214, "magnetic_order": "none"}, "notes_on_the_results": {"notes": ["By Löwdin's projections, N1's p orbital along the axis of Vzz holds 1.08 electrons, and the two across it 1.47 each on average; N2's p orbital along the axis of Vzz holds 1.50 electrons, and the two across it 1.19 each on average; N3's p orbital along the axis of Vzz holds 1.63 electrons, and the two across it 1.16 each on average. These counts move charge from anions to cations, so they compare only between sites with like neighbours, and to about 0.03 electron. In our tests such counts followed large changes of a gradient, but not always those of about 10%.", "Where the asymmetry is near 1, Vzz's sign and axis say little."]}, "run_times": {"this_property": ["r²SCAN+rVV10 single point with electric field gradients (54 atoms, 90 k-points): 41 s on 16 vCPUs (Intel Xeon).", "r²SCAN+rVV10 single point (54 atoms, 90 k-points): 63 s on 16 vCPUs (Intel Xeon).", "Together these used 28 vCPU-minutes."]}}